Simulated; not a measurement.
{"film": "amorphous In–Ga–Zn oxide (In:Ga:Zn = 1:1:2)", "defect": "an oxygen vacancy", "method": "Plane-wave PAW DFT in VASP 6.6.1, with the potentials In_d, Ga_d_GW, Zn, O and H, at 450 eV, in a periodic amorphous cell of about 72 metal atoms, made self-consistent at the one k-point (¼, ¼, ¼). Each run begins with a rough one in PBEsol, which in a charged cell gives a BRMIX warning, as it starts from neutral atoms. Every run is a single point at a structure that r²SCAN relaxed in our DFT code, in a cell that a learned potential had quenched. A defect's structure is a minimum from a search about one site. It needn't be the lowest there, nor its charge the stable one. The cell has one defect for about 100 O, and a uniform background cancels any charge. Its O are matched to the perfect film's by the least movement, which also names any vacant site, and a distance from the defect is from the nearest of that site and its H. The O K edge is the absorption of X-rays by one O's 1s electron, in the dipole approximation, as the mean of three polarisations. The cell is made self-consistent, without spin, with a whole 1s electron or half of one taken from that O and from the cell, in the meta-GGA r²SCAN or LAK. With that density held, the empty levels are found at four special k-points. A line's energy is its level, plus the cost in total energy of the whole hole in the same functional, plus one constant for each method, which puts crystalline ZnO's highest peak at 537.6 eV, the median of seven published spectra, which span 1.1 eV. Lines are Gaussians, 1 eV wide at half height, and there are no vibrations or excitations of a second electron. Everything is for 528 to 548 eV. The edge is where the cross-section first reaches 0.25 Mb, the mean energy is weighted by it, and a peak is a maximum that stands out by 3% of the highest. An initial-state shift is the depth of r²SCAN's 1s level with no hole, less the mean in the perfect cell. For that, the levels of the half of the atoms that lie furthest from the defect are aligned with the perfect cell's. The O is the hydroxyl's, or at a vacancy the one within 4 Å whose level the vacancy changes most, up or down. It's compared with the O at the same site of the perfect film. A film's spectrum would be the mean over all its O. In, Ga and Zn count as bonded to O within 2.65, 2.35 and 2.5 Å, and to H within 2.45, 2.2 and 2.25, and H to O within 1.3.", "film's_making": "The film is modelled by 8 cubic, periodic and stoichiometric cells of 162 atoms, with no surface and no hydrogen of their own. A learned potential cooled each from a melt, at 30 K/ps from 1,900 to 700 K, at no pressure. Most compositions were cooled more slowly, but those like this one then tend to crystallise. r²SCAN relaxed the cells to zero pressure, though a cube keeps a shear stress of about 1 GPa, and aged them: it put a vacancy (neutral, and +2) or a proton at each O, or a hydride beside each metal atom, relaxed, undid that and relaxed again, and kept any form that was over 0.04 eV lower with no O–O or metal–metal bond. A wider search can still find lower ones. A sputtered or ALD film isn't made so, and its structure may differ.", "known_errors": "At three sites in r²SCAN with a whole hole, a 3×3×3 mesh in place of the four k-points changed the cross-section by 1% on average, and moved the edge and peaks by at most 0.1 eV, though a faint peak can come or go. No larger cell was tried, and no second code has repeated a spectrum.", "lab_check": "Six measured peaks of crystalline β-Ga₂O₃, In₂O₃ and Mg(OH)₂ were compared with our nearest ones. On the scale that we had fixed beforehand, from the highest peaks of ZnO and MgO, r²SCAN's with a whole hole were 1.0 eV off on average, or 30% of the peaks' spacing, which misses our bar of 15%. That matched different peaks of MgO, so after seeing the spectra we set the scale here on ZnO alone. On it the miss is 0.5 eV (15%) with a whole hole in either functional, which is no fresh test. Half a hole does as well on the oxides, but gives no separate first peak in the hydroxide. The heights weren't checked, and we found no measured spectrum of a film like these or of a defect.", "series": "O K edges: oxygen vacancies in amorphous In–Ga–Zn oxide (In:Ga:Zn = 1:1:2)", "cell": {"name": "cell 5, site 159", "atoms_with_no_defect": "In18 Ga18 Zn36 O90", "side_Å": 12.83, "film's_density_g/cm³": 5.67}, "charge": "0", "metals_about_the_vacant_site_in_the_perfect_film": "Ga2Zn", "atoms_within_4_Å_of_the_defect_or_described_below,_by_their_numbers_in_this_cell,_xyz_in_Å": "the vacant site: 0.00 0.00 0.00; Ga 27: 1.16 -0.02 0.93; Ga 21: -1.28 0.69 0.96; Zn 63: -0.05 -1.55 -1.27; O 119: -2.10 -0.86 1.46; O 109: 2.14 -1.63 0.62; O 147: 0.19 2.79 -0.75; O 136: -2.37 1.67 -0.21; O 110: 2.63 1.19 0.90; O 122: 1.11 0.13 2.84; O 98: -1.72 -1.31 -2.19; O 137: -0.15 -3.23 -0.25; O 134: 2.32 1.02 -2.13; O 158: -1.22 1.79 2.53; O 76: 1.32 -1.63 -2.70; Zn 45: 0.84 2.31 -2.51; Ga 29: 1.22 -3.17 1.07; Zn 39: -1.82 0.41 -3.05; Ga 26: 3.50 1.30 -0.72; Zn 68: -1.62 3.50 -0.52", "O": "atom 122", "is": "the most changed O within 4 Å", "neighbours_(and_how_many_O_each_metal_has)": "Ga at 1.93 Å (3 O), Zn at 1.96 Å (4 O), In at 2.13 Å (5 O), Zn at 2.25 Å (5 O)", "from_the_defect_Å": 3.06, "in_the_perfect_film": "Ga at 1.86 Å (4 O), Zn at 1.97 Å (4 O), In at 2.15 Å (5 O), Zn at 2.31 Å (5 O)", "moved_from_there_Å": 0.06, "initial-state_shift_in_r²SCAN_eV": 0.05, "of_which_the_change_from_the_perfect_film_eV": -0.18, "absorption_in_the_perfect_film": {"cross-section_in_Mb_at_every_0.5_eV_from_528_eV": {"r²SCAN, whole hole": "0.00 0.00 0.00 0.00 0.00 0.00 0.03 0.09 0.19 0.35 0.59 0.83 1.03 1.05 0.93 0.80 0.76 0.85 0.94 0.93 0.82 0.74 0.72 0.63 0.57 0.55 0.48 0.41 0.40 0.41 0.40 0.40 0.41 0.39 0.35 0.32 0.30 0.30 0.33 0.35 0.33", "r²SCAN, half a hole": "0.00 0.00 0.00 0.00 0.00 0.02 0.06 0.13 0.23 0.38 0.54 0.69 0.86 0.96 0.93 0.84 0.81 0.95 1.10 1.11 1.04 1.02 0.94 0.80 0.79 0.76 0.64 0.56 0.54 0.51 0.52 0.53 0.51 0.47 0.42 0.37 0.35 0.37 0.40 0.39 0.37", "LAK, whole hole": "0.00 0.00 0.00 0.00 0.00 0.01 0.04 0.11 0.21 0.38 0.62 0.84 1.02 1.01 0.88 0.77 0.74 0.82 0.90 0.87 0.76 0.70 0.70 0.61 0.56 0.53 0.46 0.40 0.39 0.40 0.38 0.39 0.41 0.39 0.35 0.32 0.30 0.30 0.33 0.34 0.32"}, "peaks_in_eV_(and_Mb)": {"r²SCAN, whole hole": "534.3 (1.06), 537.2 (0.95)", "r²SCAN, half a hole": "534.5 (0.97), 537.2 (1.12)", "LAK, whole hole": "534.2 (1.04), 537.1 (0.90)"}, "edge_eV": {"r²SCAN, whole hole": 532.23, "r²SCAN, half a hole": 532.07, "LAK, whole hole": 532.16}, "mean_energy_eV": {"r²SCAN, whole hole": 538.57, "r²SCAN, half a hole": 538.92, "LAK, whole hole": 538.54}}, "absorption_with_the_defect": {"cross-section_in_Mb_at_every_0.5_eV_from_528_eV": {"r²SCAN, whole hole": "0.00 0.00 0.00 0.00 0.00 0.02 0.09 0.21 0.36 0.50 0.64 0.77 0.85 0.81 0.71 0.66 0.64 0.69 0.80 0.85 0.85 0.92 0.92 0.78 0.64 0.53 0.45 0.40 0.41 0.43 0.44 0.44 0.42 0.40 0.37 0.34 0.33 0.32 0.34 0.33 0.32", "r²SCAN, half a hole": "0.00 0.00 0.00 0.00 0.02 0.07 0.16 0.29 0.43 0.51 0.61 0.77 0.83 0.81 0.77 0.70 0.69 0.77 0.82 0.85 0.95 1.13 1.14 1.03 0.89 0.73 0.59 0.54 0.53 0.55 0.58 0.55 0.52 0.48 0.44 0.40 0.39 0.39 0.39 0.38 0.37", "LAK, whole hole": "0.00 0.00 0.00 0.00 0.01 0.03 0.11 0.24 0.37 0.51 0.63 0.76 0.83 0.76 0.67 0.63 0.62 0.67 0.78 0.80 0.80 0.88 0.88 0.74 0.62 0.51 0.42 0.38 0.40 0.42 0.43 0.43 0.42 0.39 0.36 0.34 0.32 0.33 0.34 0.33 0.32"}, "peaks_in_eV_(and_Mb)": {"r²SCAN, whole hole": "534.1 (0.86), 538.7 (0.95), 543.2 (0.44)", "r²SCAN, half a hole": "534.0 (0.83), 538.7 (1.16), 543.0 (0.58)", "LAK, whole hole": "534.0 (0.83), 538.7 (0.91), 543.3 (0.43)"}, "edge_eV": {"r²SCAN, whole hole": 531.64, "r²SCAN, half a hole": 531.35, "LAK, whole hole": 531.53}, "mean_energy_eV": {"r²SCAN, whole hole": 538.67, "r²SCAN, half a hole": 538.89, "LAK, whole hole": 538.63}}, "change_from_the_perfect_film_eV": {"edge": {"r²SCAN, whole hole": -0.59, "r²SCAN, half a hole": -0.72, "LAK, whole hole": -0.63}, "mean energy": {"r²SCAN, whole hole": 0.09, "r²SCAN, half a hole": -0.04, "LAK, whole hole": 0.09}}, "run_times": ["r²SCAN ground state, with core levels and field gradients, in VASP, 2 runs (161 to 162 atoms): 559 to 622 s each on 16 vCPUs (AMD EPYC).", "r²SCAN single point with a core hole, and its absorption at that density, in VASP, 2 runs (161 to 162 atoms): 2,389 to 2,822 s each on 16 vCPUs (AMD EPYC, Intel Xeon).", "r²SCAN single point with half a core hole, and its absorption at that density, in VASP, 2 runs (161 to 162 atoms): 1,441 to 2,118 s each on 16 vCPUs (Intel Xeon).", "LAK single point with a core hole, and its absorption at that density, in VASP, 2 runs (161 to 162 atoms): 2,324 to 3,561 s each on 16 vCPUs (Intel Xeon).", "LAK ground state, with core levels and field gradients, in VASP, 2 runs (161 to 162 atoms): 755 to 1,067 s each on 16 vCPUs (AMD EPYC, Intel Xeon)."]}